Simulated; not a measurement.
{"title": "A matched pair for the selective deposition of Ru: RuO₄, with Si(nPr)Cl₃ as the inhibitor, on TiN(100) and on SiO₂", "precursor": "RuO₄ [ruthenium tetroxide]", "inhibitor": "Si(nPr)Cl₃ [trichloro(propyl)silane]", "co-reactant": "H₂ [hydrogen]", "series": ["Selective deposition: each precursor, after Si(nPr)Cl₃ [trichloro(propyl)silane], on two surfaces. The first is bare TiN(100), and the second is amorphous SiO₂ with 4.1 OH per nm²", "Selective deposition: RuO₄ [ruthenium tetroxide], after each inhibitor, on two surfaces. The first is bare TiN(100), and the second is amorphous SiO₂ with 4.1 OH per nm²"], "method": "Plane-wave PAW DFT, on periodic slabs. Learned potentials quenched any glass and proposed the poses and paths, and r²SCAN+rVV10 refined the lowest, so it gives the structures, bond lengths and charges. The other functionals' energies are single points on those structures, with hybrids only where the slab has a gap. A lower pose or path may exist, and only a few sorts of first reaction were searched. On a layer those were up to three sorts at what is left of the surface, and one attack on the inhibitor.", "known_errors": "Such calculations failed our test of whether they predict a measured selectivity. A kinetic rule, which we fixed beforehand, turned their energies into a call of growth on one surface, on the other, or with no selectivity. It was right for 22 of 50 published cases (44%), where always saying “no selectivity” is right for 25. Of the 25 selective cases it got 6 and had 3 backwards, and it called 9 of the other 25 selective. Where all the functionals agreed it was right for 19 of 38. On 24 further cases it got 11, as does that same guess. This tests the slabs, the energies and that rule together, and says nothing of any one energy's accuracy. The simpler comparisons of rates that are given here weren't tested themselves, and neither they nor the methods' agreement should be read as a forecast of whether or where a film grows. Each surface is one small, ideal patch, which is taken to stay as it is. A rate is that of the most reactive site that was found, however scarce, so a face with few such sites can seem as reactive as one with many. Steps, grain boundaries, dirt, later reactions, the precursor's decomposition in the gas and the growth of nuclei are left out, so a ratio of first steps' rates isn't a film's selectivity. This method's transition states missed our check against measurements: r²SCAN+rVV10 put 18 of 19, mostly of small molecules on silicon and metals, lower against the gas than experiments do, and was off by 0.38 eV on average (76% of their mean size, or 3.7 decades in a rate at 250 °C), and rev-vdW-DF2 by 0.30 eV (59%). A second check judged r²SCAN+rVV10's mean errors by pass marks that we fixed beforehand. Its measurements are mostly of small molecules, and its desorptions mostly of weakly bound ones, near 200 K. The 55 free-energy barriers to desorption from metals were 22% off, mostly too high, which passes, but is no better than guessing one value for all (rev-vdW-DF2 was 30% off, mostly too low, and misses). Without Au and Ag r²SCAN+rVV10's error is 32%, which would miss. The 31 on bare oxides and graphite were 18% off, which passes (rev-vdW-DF2 was 29% off, and misses). The 20 prefactors of desorption were 1.5 decades off, mostly too high, which only just passes, but is no better than guessing one value for all. The 16 free-energy barriers to a first reaction on metals were 26% off, mostly too low, which misses (rev-vdW-DF2 was 26% off, mostly too low, and misses). The 14 free-energy barriers to a layer's decomposition on metals were 51% off, mostly too high, which misses, and is no better than guessing one value for all (rev-vdW-DF2 was 50% off, and misses). The worst was four times too high, in a perfect layer that left its fragments no free site, and 3 more layers gave no value. The 10 chances that a precursor reacts at a collision were 4.2 decades off, too high in 8, which misses, and is no better than guessing one value for all (rev-vdW-DF2 was 4.0 decades off, too high in 8, and misses). About half of those references are our estimates from the dose that saturates a face, whereas the calculation is for its best site. The 12 chances that H₂ or CH₄ reacts at a collision with a metal were 1.6 decades off, too high in 12, which passes (rev-vdW-DF2 was 1.0 decades off, too high in 10, and passes). The 43 full layers' densities were 27% off, which misses. On metals the outcome was right for 42 of 43 molecules that react on heating, and 18 of 27 that leave whole, which misses. Another 5 of its slowest cases hadn't ended. No rate was checked for a precursor of Mo, Ru or Hf, on a native oxide, or for any precursor on a layer. The SiO₂ slab isn't in its lowest form. The values here count from the slab as it was prepared, unless they say otherwise.", "definitions": "Energies are electronic ones, in eV, with no zero-point term. A binding energy, a top and a reaction energy count from the surface and the molecule apart, and are negative where they lie lower. A reaction's top is its highest saddle, or what stands in for one, and its products may lie higher still. Its barrier is that top above the whole molecule's bound state, as it's given. No barrier was searched between that state and the gas or a path's start, so the desorption barrier is taken as the binding's size. A reaction's values are those of the site where its path was followed, and its product may lie lower at another. A table of the fastest reaction's rates takes each method's own fastest at each temperature. But on a layer each reaction's way in from the gas was followed too, and gives the top where it's the harder step. A layer's loss counts from the intact layer, with any co-reactant apart. It's that of one of the better-held molecules, so a weaker one may go sooner, and the last ones later. A method that has no value for it is given r²SCAN+rVV10's in the fates. Those and the uptakes are a freshly dosed layer's, before any co-reactant. A star marks what is bound to the surface, and ·H a molecule or ligand that has taken up a hydrogen.", "rates": {"about": "Rates are by transition-state theory, from each named method's energies on r²SCAN+rVV10's structures, with a value for each temperature. The spread is the range of the methods' logarithms. rev-vdW-DF2 and optB88-vdW are close kin, so their agreement shows little. Gases are ideal, with their translation, rigid rotation, symmetry number and spin. Calculated vibrations are r²SCAN+rVV10's harmonic ones, of the whole molecule and of the surface's light atoms that it engages. A small imaginary one counts as real, and any under 50 cm⁻¹ is raised to that. Vibrations from the clean face are r²SCAN+rVV10's harmonic ones for the same sort of state without the inhibitor, so they leave out any entropy that crowding takes. Estimated vibrations come from a rule of ours, which turns a gas's rigid motions into soft vibrations and is fitted to calculated ones, so their prefactors are only typical ones. On 919 calculated states, most of them outside that fit, it misses the free energy's thermal part by 12% on average (about 13-fold in a rate at 280 °C), and by far more with bulky ligands, so it's shifted to match a like calculated state where there is one. Every site is taken to cover 0.2 nm², to match the calculated one, to ignore its neighbours and to trap each molecule that strikes it while it's empty. Desorption follows from that by detailed balance. “At once” marks a constant over kT/h, about 10¹³ s⁻¹, where this theory fails and no spread is given. A reaction's rate is how fast an unreacted site is converted for good, if that were its only reaction. A product can fall back until its by-product leaves, or until a further step uses it up, which is assumed to take a second. Only the time that a site spends unreacted is counted, so a rate can exceed that step's. A layer's group that leaves as a molecule counts as lost only once it's in the gas. The rate includes the wait for a molecule, so it can't exceed the collisions, and methods that all reach that limit may still differ on the barrier. Tunnelling, other conformers and a weakly bound molecule's free gliding are left out, so the spread isn't the whole error. These are single steps on an ideal face, and not rates of growth.", "celsius": [150, 250, 350], "pressures_Pa": {"precursor": 10, "inhibitor": 100, "co-reactant": 100}}, "surfaces": {"TiN(100)": {"is": "bare TiN(100)", "work_function_eV": {"r²SCAN+rVV10": 2.79}}, "SiO₂": {"is": "amorphous SiO₂ with 4.1 OH per nm²", "note": "This is one patch of 1.5 nm² of one glass, whose sites differ from each other and from other patches'. It has strained small rings, and hollows about 5 Å deep.", "slab's_band_edges_from_the_vacuum_eV": {"r²SCAN+rVV10": {"highest_filled": -8.15, "lowest_empty": -1.93}, "HSE06-D3(BJ)": {"highest_filled": -9.09, "lowest_empty": -1.75}}}}, "precursor_on_the_clean_surfaces": {"TiN(100)": {"cell": "1.16 nm², 104 atoms before the gas, 3×3 k-points and 540 eV", "doubts": ["Some of these results are doubtful; see the notes after them."], "whole_molecule": {"held_by": "4 bonds between its O and the face's Ti and 1 bond between its Ru and the face's N", "shortest_distances_Å": {"its O to the face's Ti": 1.73, "its Ru to the face's N": 1.98}, "its_most_stretched_bond": "Ru–O, by 22%", "bader_charge_of_the_bound_molecule_e": -2.63, "binding_energy_eV": {"r²SCAN+rVV10": -8.75, "rev-vdW-DF2": -7.29, "optB88-vdW": -7.72, "spread": "1.46 eV (17%)"}, "vibrations": "calculated", "desorption": {"log10_prefactor_per_second_at_250_C": 17.5, "log10_rate_constant_per_second": {"r²SCAN+rVV10": [-85.8, -66.1, -52.7], "rev-vdW-DF2": [-68.4, -51.9, -40.8], "optB88-vdW": [-73.5, -56.1, -44.3], "spread": [17.4, 14.2, 11.9]}}}, "fastest_reaction_by_r²SCAN+rVV10_at_250_C": {"equation": "RuO₄ → RuO₂* + O* + O*, in which further bonds part too", "doubts": ["Some of these results are doubtful; see the notes after them."], "sort": "scission of its Ru–O bond", "lengths_at_its_top_Å": {"Ru–O, parting": 2.93}, "bader_charge_of_the_gas's_atoms_at_its_end_e": -3.13, "barrier_eV": {"r²SCAN+rVV10": 1.77, "rev-vdW-DF2": 1.67, "optB88-vdW": 1.65, "spread": "0.12 eV (7%)"}, "top_eV": {"r²SCAN+rVV10": -6.99, "rev-vdW-DF2": -5.62, "optB88-vdW": -6.07, "spread": "1.37 eV (20%)"}, "reaction_energy_eV": {"r²SCAN+rVV10": -7.85, "rev-vdW-DF2": -6.43, "optB88-vdW": -6.95, "spread": "1.42 eV (18%)"}, "vibrations": "calculated", "log10_prefactor_per_second_at_250_C": 12.9, "notes_on_the_results": {"doubts": ["By r²SCAN+rVV10 at 250 °C its product mostly falls back, so its rate rests on the assumed further step, and would be higher if that is quicker.", "One of its bonds parts where no saddle was located, so its saddle is that of another stage.", "Bonds other than its own changed too, and the energies include that."]}}, "log10_rate_of_the_fastest_reaction_per_site_per_second": {"r²SCAN+rVV10": [-10.1, -8.1, -6.7], "rev-vdW-DF2": [-9.6, -7.7, -6.3], "optB88-vdW": [-8.6, -6.8, -5.6], "spread": [1.5, 1.3, 1.1]}, "notes_on_the_results": {"doubts": ["The bound molecule has a bond far longer than in the gas (Ru–O, by 22%), so it's only loosely called whole."]}}, "SiO₂": {"cell": "1.45 nm², 101 atoms before the gas, 1×1 k-points and 540 eV", "whole_molecule": {"held_by": "no bond or hydrogen bond, going by distances", "shortest_distances_Å": {"its Ru to the face's O": 3.24}, "bader_charge_of_the_bound_molecule_e": -0.02, "binding_energy_eV": {"r²SCAN+rVV10": -0.64, "rev-vdW-DF2": -0.49, "optB88-vdW": -0.7, "HSE06-D3(BJ)": -0.7, "ωB97M-V": -0.62, "spread": "0.21 eV (33%)"}, "vibrations": "calculated", "desorption": {"log10_prefactor_per_second_at_250_C": 15.2, "log10_rate_constant_per_second": {"r²SCAN+rVV10": [8.9, 10.1, 10.9], "rev-vdW-DF2": [10.6, 11.5, 12.1], "optB88-vdW": [8.2, 9.5, 10.4], "HSE06-D3(BJ)": [8.2, 9.6, 10.5], "ωB97M-V": [9.1, 10.3, 11.1], "spread": [2.4, 2.0, 1.7]}}}, "fastest_reaction_by_r²SCAN+rVV10_at_250_C": {"equation": "O–H* + RuO₄ → O–RuO₃(OH)*", "doubts": ["Some of these results are doubtful; see the notes after them."], "sort": "addition of the face's O–H to its oxo ligand", "lengths_at_its_top_Å": {"O–H, parting": 1.39, "H–O, forming": 1.07, "Ru–O, forming": 2.22}, "bader_charge_of_the_gas's_atoms_at_its_end_e": -0.1, "barrier_eV": {"r²SCAN+rVV10": 1.28, "rev-vdW-DF2": 1.2, "optB88-vdW": 1.24, "HSE06-D3(BJ)": 1.5, "ωB97M-V": 1.59, "spread": "0.39 eV (30%)"}, "top_eV": {"r²SCAN+rVV10": 0.64, "rev-vdW-DF2": 0.71, "optB88-vdW": 0.53, "HSE06-D3(BJ)": 0.81, "ωB97M-V": 0.97, "spread": "0.44 eV (69%)"}, "reaction_energy_eV": {"r²SCAN+rVV10": 0.51, "rev-vdW-DF2": 0.62, "optB88-vdW": 0.41, "HSE06-D3(BJ)": 0.64, "ωB97M-V": 0.67, "spread": "0.26 eV (51%)"}, "vibrations": "calculated", "log10_prefactor_per_second_at_250_C": 11.0, "notes_on_the_results": {"doubts": ["By r²SCAN+rVV10 at 250 °C its product mostly falls back, so its rate rests on the assumed further step, and would be higher if that is quicker."]}}, "log10_rate_of_the_fastest_reaction_per_site_per_second": {"r²SCAN+rVV10": [-19.1, -17.8, -16.9], "rev-vdW-DF2": [-20.4, -18.8, -17.7], "optB88-vdW": [-17.9, -16.8, -16.0], "HSE06-D3(BJ)": [-20.7, -19.1, -17.9], "ωB97M-V": [-21.1, -19.4, -18.2], "spread": [3.2, 2.6, 2.2]}}}, "inhibitor_on_the_clean_surfaces": {"TiN(100)": {"cell": "1.16 nm², 104 atoms before the gas, 3×3 k-points and 510 eV", "whole_molecule": {"held_by": "1 bond between its Si and the face's N and 3 bonds between its Cl and the face's Ti", "shortest_distances_Å": {"its Si to the face's N": 1.72, "its Cl to the face's Ti": 2.5}, "its_most_stretched_bond": "Si–Cl, by 17%", "bader_charge_of_the_bound_molecule_e": -0.04, "binding_energy_eV": {"r²SCAN+rVV10": -1.91, "rev-vdW-DF2": -1.63, "optB88-vdW": -1.82, "spread": "0.28 eV (15%)"}, "vibrations": "calculated", "desorption": {"log10_prefactor_per_second_at_250_C": 18.7, "log10_rate_constant_per_second": {"r²SCAN+rVV10": [-2.8, 1.3, 4.1], "rev-vdW-DF2": [0.6, 4.1, 6.4], "optB88-vdW": [-1.7, 2.2, 4.9], "spread": [3.4, 2.8, 2.3]}}}, "fastest_reaction_by_r²SCAN+rVV10_at_250_C": {"equation": "Si(nPr)Cl₃ → Si(nPr)Cl₂* + Cl*", "doubts": ["Some of these results are doubtful; see the notes after them."], "sort": "scission of its Si–Cl bond", "lengths_at_its_top_Å": {"Si–Cl, parting": 3.44}, "bader_charge_of_the_gas's_atoms_at_its_end_e": -0.01, "barrier_eV": {"r²SCAN+rVV10": 0.16, "rev-vdW-DF2": 0.18, "optB88-vdW": 0.15, "spread": "0.03 eV (19%)"}, "top_eV": {"r²SCAN+rVV10": -1.75, "rev-vdW-DF2": -1.45, "optB88-vdW": -1.67, "spread": "0.30 eV (17%)"}, "reaction_energy_eV": {"r²SCAN+rVV10": -2.1, "rev-vdW-DF2": -1.76, "optB88-vdW": -1.99, "spread": "0.34 eV (16%)"}, "vibrations": "calculated", "log10_prefactor_per_second_at_250_C": 13.0, "notes_on_the_results": {"doubts": ["By r²SCAN+rVV10 at 250 °C its product mostly falls back, so its rate rests on the assumed further step, and would be higher if that is quicker."]}}, "log10_rate_of_the_fastest_reaction_per_site_per_second": {"r²SCAN+rVV10": [3.0, 2.5, 3.1], "rev-vdW-DF2": [2.2, 2.2, 2.9], "optB88-vdW": [2.8, 2.3, 3.8], "spread": [0.8, 0.3, 0.9]}, "other_reactions": [{"equation": "Si(nPr)Cl₃ → SiC₃H₇Cl₂* + Cl*", "r²SCAN+rVV10": {"top_eV": -0.55, "reaction_energy_eV": -2.6}}]}, "SiO₂": {"cell": "1.45 nm², 101 atoms before the gas, 1×1 k-points and 540 eV", "whole_molecule": {"held_by": "2 hydrogen bonds between its Cl and the face's H", "shortest_distances_Å": {"its Cl to the face's H": 2.34}, "bader_charge_of_the_bound_molecule_e": 0.04, "binding_energy_eV": {"r²SCAN+rVV10": -0.82, "rev-vdW-DF2": -0.78, "optB88-vdW": -1.09, "HSE06-D3(BJ)": -0.99, "ωB97M-V": -0.88, "spread": "0.31 eV (38%)"}, "vibrations": "calculated", "desorption": {"log10_prefactor_per_second_at_250_C": 17.7, "log10_rate_constant_per_second": {"r²SCAN+rVV10": [9.2, 10.8, 11.9], "rev-vdW-DF2": [9.7, 11.2, 12.2], "optB88-vdW": [6.0, 8.2, 9.7], "HSE06-D3(BJ)": [7.2, 9.3, 10.6], "ωB97M-V": [8.5, 10.3, 11.4], "spread": [3.7, 3.0, 2.5]}}}, "fastest_reaction_by_r²SCAN+rVV10_at_250_C": {"equation": "O–H* + Si(nPr)Cl₃ → O–Si(nPr)Cl₂* + HCl", "sort": "exchange of its Cl with the face's O–H", "lengths_at_its_top_Å": {"O–H, parting": 0.97, "Si–Cl, parting": 2.23, "H–Cl, forming": 2.19, "Si–O, forming": 1.95}, "barrier_eV": {"r²SCAN+rVV10": 1.28, "rev-vdW-DF2": 1.29, "optB88-vdW": 1.46, "HSE06-D3(BJ)": 1.38, "ωB97M-V": 1.34, "spread": "0.18 eV (14%)"}, "top_eV": {"r²SCAN+rVV10": 0.46, "rev-vdW-DF2": 0.51, "optB88-vdW": 0.36, "HSE06-D3(BJ)": 0.39, "ωB97M-V": 0.45, "spread": "0.15 eV (33%)"}, "reaction_energy_with_the_by_product_in_the_gas_eV": {"r²SCAN+rVV10": -0.51, "rev-vdW-DF2": -0.44, "optB88-vdW": -0.62, "HSE06-D3(BJ)": -0.58, "ωB97M-V": -0.56, "spread": "0.18 eV (35%)"}, "the_same_with_the_product_settled_to_a_lower_form_which_the_rates_do_not_use_eV": {"r²SCAN+rVV10": -0.67, "rev-vdW-DF2": -0.6, "optB88-vdW": -0.78, "HSE06-D3(BJ)": -0.76, "ωB97M-V": -0.71, "spread": "0.18 eV (27%)"}, "desorption_barrier_of_the_by_product_eV": {"r²SCAN+rVV10": 0.48, "rev-vdW-DF2": 0.46, "optB88-vdW": 0.54, "HSE06-D3(BJ)": 0.49, "ωB97M-V": 0.43, "spread": "0.11 eV (23%)"}, "vibrations": "calculated", "log10_prefactor_per_second_at_250_C": 11.4}, "log10_rate_of_the_fastest_reaction_per_site_per_second": {"r²SCAN+rVV10": [-7.7, -6.5, -5.6], "rev-vdW-DF2": [-8.3, -7.0, -6.0], "optB88-vdW": [-6.6, -5.6, -4.9], "HSE06-D3(BJ)": [-6.9, -5.8, -5.1], "ωB97M-V": [-7.6, -6.4, -5.6], "spread": [1.7, 1.4, 1.1]}}}, "inhibitor_layers": {"TiN(100)": {"form": "a layer of SiC₃H₇Cl₂ and Cl from Si(nPr)Cl₃, held by Si–Ti and Cl–Ti bonds (Si(nPr)Cl₃ → SiC₃H₇Cl₂* + Cl*)", "doubts": ["Some of these results are doubtful; see the notes after them."], "molecules_in_the_cell": 3, "molecules_per_nm2": 1.7, "height_Å": 5.8, "bonds_to_the_face_of_its_largest_fragment": {"Si–Ti": {"for_each_molecule": 1.0, "mean_Å": 2.62}, "Cl–Ti": {"for_each_molecule": 2.0, "mean_Å": 2.66}}, "share_of_the_face_hidden_from_above": 0.79, "widest_opening_from_above_Å": 3.3, "widest_opening_with_one_missing_Å": 5.7, "energy_of_adding_the_first_eV": {"r²SCAN+rVV10": -2.56, "rev-vdW-DF2": -2.19, "optB88-vdW": -2.46, "spread": "0.37 eV (14%)"}, "loss_by_H₂": {"equation": "C₃H₇Cl₂Si* + H₂ → C₃H₈Cl₂Si + H*", "doubts": ["Some of these results are doubtful; see the notes after them."], "top_eV": {"r²SCAN+rVV10": 0.98, "rev-vdW-DF2": 1.05, "optB88-vdW": 1.08, "spread": "0.10 eV (10%)"}, "note": "In r²SCAN+rVV10 its top is crossed far faster than this, and the rate is set by the escape of what leaves.", "reaction_energy_with_the_by_product_adsorbed_eV": {"r²SCAN+rVV10": 0.46, "rev-vdW-DF2": 0.63, "optB88-vdW": 0.58, "spread": "0.17 eV (37%)"}, "reaction_energy_with_the_by_product_in_the_gas_eV": {"r²SCAN+rVV10": 1.97, "rev-vdW-DF2": 1.98, "optB88-vdW": 2.15, "spread": "0.18 eV (9%)"}, "vibrations": "calculated", "log10_rate_per_molecule_per_second": {"r²SCAN+rVV10": [-14.2, -9.8, -6.9], "rev-vdW-DF2": [-14.3, -9.9, -6.9], "optB88-vdW": [-16.2, -11.5, -8.3], "spread": [2.0, 1.7, 1.4]}, "notes_on_the_results": {"doubts": ["The layer is crowded, in that its weakest molecule gains 0.3 eV less than a lone one in r²SCAN+rVV10. Any one molecule's loss can relieve that, so a fast loss may only thin the layer."]}}, "notes_on_the_results": {"doubts": ["The program warned of the cell with 1 molecule (density in vacuum).", "The program warned of the cell with 2 molecules (density in vacuum).", "The program warned of the cell with 3 molecules (density in vacuum).", "The program warned of the cell with 4 molecules (density in vacuum).", "The program warned of the layer with a hole (density in vacuum)."]}}, "SiO₂": {"form": "a layer of SiC₃H₇Cl₂ from Si(nPr)Cl₃, held by Si–O bonds, in place of some of the face's H (Si(nPr)Cl₃ + H* → SiC₃H₇Cl₂* + HCl)", "molecules_in_the_cell": 4, "molecules_per_nm2": 2.8, "height_Å": 4.1, "bonds_to_the_face": {"Si–O": {"for_each_molecule": 1.0, "mean_Å": 1.63}}, "share_of_the_face_hidden_from_above": 0.9, "widest_opening_from_above_Å": 2.2, "widest_opening_with_one_missing_Å": 4.4, "face's_protons_left_in_the_cell": {"O–H": 2}, "energy_of_adding_the_first_eV": {"r²SCAN+rVV10": -0.7, "rev-vdW-DF2": -0.65, "optB88-vdW": -0.85, "HSE06-D3(BJ)": -0.8, "ωB97M-V": -0.76, "spread": "0.20 eV (29%)"}, "notes_on_the_results": {"doubts": ["By r²SCAN+rVV10 this form wouldn't be taken up in 100 s at 100 Pa and then stay for a second, between 100 and 300 °C, so the layer may not form."]}}}, "precursor_on_a_full_layer": {"TiN(100)": {"note": "These take the layer as given, though r²SCAN+rVV10 doesn't show it to stay at 150 °C.", "cell": "1.78 nm², with 202 atoms in the slab and its layer, 2×2 k-points and a cutoff of 540 eV", "not_searched": ["No further reaction was searched, since in the learned potential the precursor reacts freely with the face itself."], "whole_molecule": {"held_by": "bonding of its O to the face's Ti and bonding of its Ru to an inhibitor's Cl", "shortest_distances_Å": {"its O to the face's Ti": 1.73}, "height_of_its_Ru_above_the_undisturbed_layer's_highest_heavy_atom_Å": -2.1, "bader_charge_of_the_bound_molecule_e": -1.63, "binding_energy_eV": {"r²SCAN+rVV10": -6.27, "rev-vdW-DF2": -5.08, "optB88-vdW": -5.48, "spread": "1.19 eV (19%)"}, "vibrations": "estimated", "desorption": {"log10_prefactor_per_second_at_250_C": 17.8, "log10_rate_constant_per_second": {"r²SCAN+rVV10": [-56.6, -42.4, -32.8], "rev-vdW-DF2": [-42.5, -30.9, -23.1], "optB88-vdW": [-47.2, -34.7, -26.3], "spread": [14.1, 11.5, 9.7]}}}, "fastest_reaction_by_r²SCAN+rVV10_at_250_C": {"equation": "RuO₄ → RuO₃* + O*", "doubts": ["Some of these results are doubtful; see the notes after them."], "sort": "scission of its Ru–O bond", "lengths_at_its_top_Å": {"Ru–O, parting": 2.78}, "barrier_eV": {"r²SCAN+rVV10": 1.78, "rev-vdW-DF2": 1.58, "optB88-vdW": 1.57, "spread": "0.21 eV (12%)"}, "top_eV": {"r²SCAN+rVV10": -4.49, "rev-vdW-DF2": -3.51, "optB88-vdW": -3.91, "spread": "0.98 eV (22%)"}, "reaction_energy_eV": {"r²SCAN+rVV10": -4.96, "rev-vdW-DF2": -3.81, "optB88-vdW": -4.25, "spread": "1.15 eV (23%)"}, "vibrations": "from the clean face and estimated", "log10_prefactor_per_second_at_250_C": 13.2, "notes_on_the_results": {"doubts": ["By r²SCAN+rVV10 at 250 °C its product mostly falls back, so its rate rests on the assumed further step, and would be higher if that is quicker."]}}, "log10_rate_of_the_fastest_reaction_per_site_per_second": {"r²SCAN+rVV10": [-15.5, -12.3, -10.2], "rev-vdW-DF2": [-14.9, -11.9, -9.8], "optB88-vdW": [-14.4, -11.5, -9.5], "spread": [1.1, 0.8, 0.7]}}, "SiO₂": "It wasn't calculated, since this layer isn't shown to stay at any of these temperatures, by any of the methods."}, "precursor_on_a_layer_with_one_molecule_missing": {"TiN(100)": {"note": "These take the layer as given, though r²SCAN+rVV10 doesn't show it to stay at 150 °C.", "cell": "1.78 nm², with 188 atoms in the slab and its layer, 2×2 k-points and a cutoff of 540 eV", "not_searched": ["No further reaction was searched, since in the learned potential the precursor reacts freely with the face itself.", "The products of scission of its Ru–O bond didn't keep their bonds as DFT relaxed them."], "whole_molecule": "No adsorbed state in which it stays whole is given.", "fastest_reaction_by_r²SCAN+rVV10_at_250_C": {"equation": "RuO₄ → its products* (Ru–O parted)", "doubts": ["Some of these results are doubtful; see the notes after them."], "sort": "the reaction of a pose as DFT relaxed it", "reaction_energy_eV": {"r²SCAN+rVV10": -8.12, "rev-vdW-DF2": -6.72, "optB88-vdW": -7.18, "spread": "1.40 eV (17%)"}, "vibrations": "estimated", "notes_on_the_results": {"doubts": ["No barrier was found on the path to its product, so its rate is an upper limit.", "That nothing hinders its way from the gas is the learned potential's finding alone."]}}, "log10_rate_of_the_fastest_reaction_per_site_per_second": {"r²SCAN+rVV10": [4.3, 4.3, 4.2], "rev-vdW-DF2": [4.3, 4.3, 4.2], "optB88-vdW": [4.3, 4.3, 4.2], "spread": [0.0, 0.0, 0.0]}, "notes_on_the_results": {"doubts": ["No sound bound state of the whole precursor was found, but a pose reacted as DFT relaxed it."]}}, "SiO₂": "It wasn't calculated, since this layer isn't shown to stay at any of these temperatures, by any of the methods."}, "comparison": {"about": "These are calculated steps on ideal slabs, and no forecast of whether or where a film grows, even where the methods agree. A rule that we built on such steps called 22 of 50 published cases of selective deposition rightly (44%), where always saying “no selectivity” gets 25. What follows comes from the same states as the rates above. The precursor's uptake is how often an empty site gains it for at least a second. Where the bound molecule stays that long, every collision is assumed to count, less any that a calculated saddle before that state turns back. Otherwise it's the collisions times the chance of its likeliest reaction that leaves its central atom there. It has a range where a product can fall back or carry that atom off, or where the whole molecule, if it ignored its neighbours, would fill most sites but leaves within a second, as the further step that uses that state up takes a second or no time. Where r²SCAN+rVV10 has a by-product leave within that second, its calculated exit is the further step, and gives no range. By our own criterion the inhibitor stays where a lone molecule takes the layer's form within 100 s at 100 Pa, and then can't return to the gas within a second. A form that loses an H to a metal, or an acidic one to a bare metallic nitride's N or a metal's adsorbed O (whose hop to the metal is assumed), stays instead unless it's over 0.2 eV uphill in free energy, with that H adsorbed or gone as H₂ at 0.1 Pa, and always where we lack the H's energy. The layer is then taken to be complete, unless heat removes one of its molecules, or takes one over the top of a scission on a metal (other than a β hydrogen's), within a second, which may only thin it, and the precursor then has no rate. Nor has it where a form that wouldn't last crosses such a top, or loses one of two fragments other than H, sooner than it returns to the gas. Otherwise, where no form stays the surface is taken to be clean, though a few molecules may still break there, and where only another form does, whose layer wasn't calculated, the precursor has no rate. A layer is full by our own cut-off on what a further molecule gains, and a missing molecule's site is as it was before the inhibitor came. Further bonds, cross-links and reactions of a molecule's leftover ligands are left out, and only a few sorts of loss were searched. A form that has given off a by-product is assumed not to return, though on a hydroxylated oxide it might, by taking a neighbouring OH's proton.", "the_inhibitor's_fate": {"TiN(100)": {"note": "These leave out its decomposition, which has no calculated rate.", "r²SCAN+rVV10": ["stays in another form", "stays unless it decomposes", "stays unless it decomposes"], "rev-vdW-DF2": ["stays unless it decomposes", "stays unless it decomposes", "stays unless it decomposes"], "optB88-vdW": ["stays unless it decomposes", "stays unless it decomposes", "stays unless it decomposes"]}, "SiO₂": {"r²SCAN+rVV10": ["reacts too slowly to stay", "reacts too slowly to stay", "reacts too slowly to stay"], "rev-vdW-DF2": ["reacts too slowly to stay", "reacts too slowly to stay", "reacts too slowly to stay"], "optB88-vdW": ["reacts too slowly to stay", "reacts too slowly to stay", "reacts too slowly to stay"], "HSE06-D3(BJ)": ["reacts too slowly to stay", "reacts too slowly to stay", "reacts too slowly to stay"], "ωB97M-V": ["reacts too slowly to stay", "reacts too slowly to stay", "reacts too slowly to stay"]}}, "log10_of_the_precursor's_uptake_on_TiN(100)_over_that_on_SiO₂": {"without the inhibitor": {"r²SCAN+rVV10": ["11.3 to 23.4", "10.0 to 22.0", "9.1 to 21.1"], "rev-vdW-DF2": ["12.2 to 24.7", "10.7 to 23.1", "9.6 to 21.9"], "optB88-vdW": ["10.1 to 22.2", "9.0 to 21.1", "8.2 to 20.3"], "spread": [2.5, 2.0, 1.6]}}, "at_250_C": {"the inhibitor": "By r²SCAN+rVV10, on TiN(100) the inhibitor stays unless it decomposes, and on SiO₂ it reacts too slowly to stay. On TiN(100) one more molecule would still lower the free energy, by about 0.1 eV, so a real layer may be denser, and may block better. On TiN(100) each of its molecules keeps a reactive group on its Si, whose further reactions are left out. On TiN(100) no rate is given for the layer's loss by heat.", "without the inhibitor": "By r²SCAN+rVV10, on TiN(100) the precursor binds by 8.8 eV and stays, and is assumed to be taken up at every collision, which is an upper limit, as any barrier on its way in is left out. On TiN(100) its bound state already has a bond far longer than in the gas, and so is partly reacted. On SiO₂ the precursor is taken up by reacting (O–H* + RuO₄ → O–RuO₃(OH)*), at under 10^-10 s⁻¹, or at about 10^-6 s⁻¹ if that product, which can fall back, is used up at once. Its calculated uptake is at least tenfold faster on TiN(100) by all 3 methods."}}, "run_times": {"about": "Measured hours of all the calculations that this pair draws on, most of which other records share. A card is a GPU.", "programs": ["dft", "dft", "PET-MAD-S 1.6.0", "dft-python", "simple-dftd3 1.7"], "r²SCAN+rVV10": {"core_hours": 1173.01}, "rev-vdW-DF2": {"core_hours": 124.37}, "optB88-vdW": {"core_hours": 104.17}, "HSE06-D3(BJ)": {"core_hours": 0.34, "card_hours": 0.08}, "ωB97M-V": {"core_hours": 1.2, "card_hours": 0.16}, "searches, and other runs": {"core_hours": 340.49, "card_hours": 0.15}}}